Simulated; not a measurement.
{"formula": "SrYAl3O7", "space_group": "Cmm2", "property": "refractive index and optical absorption", "method": {"name": "r²SCAN by independent particles, moved to HSE06's gap, without excitons, local fields, phonons or spin–orbit coupling", "program": "dft", "known_error": "In our tests on 54 crystals with direct gaps over 1.2 eV, it missed the refractive index measured below the gap by 3% on average, while Abbe numbers were about a quarter too high, and absorption near the edge was often only half the measured."}, "notes": ["The remaining notes are on the crystal's structure and ground state.", "The gap in r²SCAN is typically 20 to 30% too narrow, by our tests."], "structure": {"cell": {"a": 10.906, "b": 11.109, "c": 5.118}, "sites": [["Sr", "4e", 0, 0.1611, 0], ["Y", "4d", 0.3405, 0, 0.0268], ["Al", "4c", 0.25, 0.25, 0.4998], ["Al", "4d", 0.1498, 0, 0.47], ["Al", "4e", 0, 0.3601, 0.5496], ["O", "2a", 0, 0, 0.3583], ["O", "2b", 0, 0.5, 0.7127], ["O", "4d", 0.1628, 0, 0.8054], ["O", "4e", 0, 0.3746, 0.2106], ["O", "8f", 0.1257, 0.2897, 0.6952], ["O", "8f", 0.2203, 0.122, 0.3034]], "relaxed_in": "r²SCAN", "starting_structure": "a calculated one from the Materials Project"}, "values": {"refractive_index_at_long_wavelengths": 1.71, "electronic_permittivity": 2.92, "refractive_index_at_589_nm": 1.73, "refractive_index_at_589_nm_by_polarisation": {"along a": 1.74, "along b": 1.72, "along c": 1.72}, "birefringence_at_long_wavelengths": 0.023, "birefringence_at_589_nm": 0.024, "abbe_number": 56, "onset_of_direct_absorption_at_1_per_μm_eV": 6.25, "onset_above_band_gap_eV": 0.29, "onset_of_direct_absorption_at_10_per_μm_eV": 7.13, "direct_absorption_at_589_nm_per_μm": 0, "efficiency_of_an_ideal_solar_cell_0.5_μm_thick_by_direct_absorption_percent": 0.0}, "ground_state": {"method": "r²SCAN", "program": "dft", "energy_above_hull_meV_per_atom": 18, "magnetic_order": "none"}, "notes_on_the_results": {"notes": ["Every transition is moved up by 1.00 eV, which makes the least direct gap 6.18 eV, as in HSE06. The band gap in HSE06 is 5.96 eV, and without phonons nothing is absorbed between the two.", "The transition across r²SCAN's least direct gap, at Γ, is allowed: its Kane energy 2|p|²/m is 1.65 eV, as a mean over polarisations (0.00 along a, 4.9 along b and 0.00 along c).", "Some polarisation reaches 1 per μm at 6.19 eV, and at 6.55 eV all of them do, a spread of 0.36 eV. By axis, it is first reached at 6.40 eV along a, 6.19 eV along b and 6.55 eV along c.", "Up to 13 eV, the mean ε₂, smoothed, has a peak of 3.9 at 9.9 eV.", "The onsets share the error of HSE06's gap. In our tests on crystals other than halides to which it gave 4 to 6 eV, HSE06 missed 14 measured band gaps by 0.4 eV on average, nearly always too narrow, and 28 edges of absorption by as much, either way."]}, "run_times": {"this_property": ["HSE06 single point with band energies (24 atoms, 16 k-points, bands at 1 k-point): 28 s on 16 vCPUs (AMD EPYC).", "r²SCAN single point with independent-particle optics, 2 runs (24 atoms, 54 k-points): 40 s (1 k-point for the optics, 64 empty bands) and 9.9 min (89 empty bands) on 4 vCPUs (AMD EPYC).", "Together these used 50 vCPU-minutes."]}}